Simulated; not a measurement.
{"formula": "BaCaGa3", "space_group": "Cmcm", "property": "electric field gradients and quadrupole couplings", "method": {"name": "r²SCAN", "program": "dft", "known_error": "In our tests on 74 crystals, 83 quadrupole couplings of various elements lay typically 10% from the measured ones, and within 25% four times in five, though small ones can be far off."}, "notes": ["The gradients are for atoms at rest. Vzz is the tensor's principal value of largest size. A coupling is the size of eQVzz/h, for the isotope's tabulated quadrupole moment Q (Stone, IAEA, INDC(NDS)-0833, 2021). A site's number counts its element's sites in the structure's order."], "caution": "Some of these results are doubtful; see the notes after them.", "values": {"sites": {"Ba": {"Vzz_1e21_V_per_m2": -4.42, "asymmetry": 0.6, "isotope": "137Ba", "quadrupole_coupling_size_MHz": 25.2, "highest_NQR_line_MHz": 13.3}, "Ca": {"Vzz_1e21_V_per_m2": -0.99, "asymmetry": 0.76, "isotope": "43Ca", "quadrupole_coupling_size_MHz": 0.98, "highest_NQR_line_MHz": 0.197}, "Ga1": {"Vzz_1e21_V_per_m2": -4.05, "asymmetry": 0.2, "Vzz_axis": "along c", "isotope": "69Ga", "quadrupole_coupling_size_MHz": 16.7, "highest_NQR_line_MHz": 8.43}, "Ga2": {"Vzz_1e21_V_per_m2": -3.48, "asymmetry": 0.57, "Vzz_axis": "along c", "isotope": "69Ga", "quadrupole_coupling_size_MHz": 14.4, "highest_NQR_line_MHz": 7.57}, "Ga3": {"Vzz_1e21_V_per_m2": 3.98, "asymmetry": 0.03, "Vzz_axis": "along a", "isotope": "69Ga", "quadrupole_coupling_size_MHz": 16.4, "highest_NQR_line_MHz": 8.22}}}, "structure": {"cell": {"a": 4.901, "b": 26.339, "c": 4.353}, "sites": [["Ba", "4c", 0, 0.0741, 0.25], ["Ca", "4c", 0, 0.7947, 0.25], ["Ga", "4c", 0, 0.3763, 0.25], ["Ga", "4c", 0, 0.4761, 0.25], ["Ga", "4c", 0, 0.6735, 0.25]], "relaxed_in": "r²SCAN", "starting_structure": "a calculated one from the Alexandria database"}, "ground_state": {"method": "r²SCAN", "program": "dft", "energy_above_hull_meV_per_atom": 34, "magnetic_order": "none"}, "notes_on_the_results": {"notes": ["By Löwdin's projections, Ga1's p orbital along the axis of Vzz holds 0.75 electrons, and the two across it 0.78 each on average; Ga2's p orbital along the axis of Vzz holds 0.75 electrons, and the two across it 0.73 each on average; Ga3's p orbital along the axis of Vzz holds 0.85 electrons, and the two across it 0.85 each on average. These counts move charge from anions to cations, so they compare only between sites with like neighbours, and to about 0.03 electron. In our tests an imbalance of under 0.2 electron followed the gradient poorly.", "At Ba and Ca, a coarser mesh of k-points may change the gradient by up to a quarter, or by 0.04 × 10²¹ V/m² where it is small."]}, "run_times": {"this_property": ["r²SCAN single point with electric field gradients, 2 runs (10 atoms): 18 s (720 k-points) and 32 s (1,568 k-points) on 16 vCPUs (AMD EPYC).", "r²SCAN single point (10 atoms, 320 k-points): 48 s on 4 vCPUs (AMD EPYC).", "Together these used 17 vCPU-minutes."]}}